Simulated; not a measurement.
{"formula": "Hf4CoZn3", "space_group": "P4/mmm", "property": "electric field gradients and quadrupole couplings", "method": {"name": "r²SCAN", "program": "dft", "known_error": "In our tests on 74 crystals, none a known magnet or with a U, 83 quadrupole couplings lay typically 10% from the measured ones, but small ones can be far off, and in four salts with nearly degenerate d orbitals Fe's Mössbauer splittings were mostly 1.6 to 3 times too large."}, "notes": ["The gradients are for atoms at rest. Vzz is the tensor's principal value of largest size. A coupling is the size of eQVzz/h, for the isotope's tabulated quadrupole moment Q (Stone, IAEA, INDC(NDS)-0833, 2021). A site's number counts its element's sites in the structure's order.", "Spin–orbit coupling is left out, which can move the gradients at and beside Hf. In our tests it moved some heavy elements' by next to nothing, and Bi's in Bi₂Se₃ by over half.", "The gradients are those of the magnetic state, whose order, uneven filling of the orbitals or slight distortion can give a site a gradient or an asymmetry that the structure's symmetry forbids. Where it makes a site's atoms differ, the largest is given. An NQR line leaves out the hyperfine field of that order, which would split it.", "The remaining notes are on the crystal's structure and ground state.", "r²SCAN puts the magnetic metals Cr, Fe and Co too low in energy beside many of their compounds, so one that has been made can seem unstable, most of all where that element is among its competing phases.", "r²SCAN can give a metal moments that are too large, or that the real one lacks, and can choose the wrong order."], "caution": "The crystal's structure or ground state is in some doubt; see the notes after the results.", "values": {"sites": {"Hf1": {"Vzz_1e21_V_per_m2": 1.63, "asymmetry": 0.0, "isotope": "177Hf", "quadrupole_coupling_size_MHz": 133, "highest_NQR_line_MHz": 28.4}, "Hf2": {"Vzz_1e21_V_per_m2": 0.02}, "Co": {"Vzz_1e21_V_per_m2": -1.82, "asymmetry": 0.0, "Vzz_axis": "along c", "isotope": "59Co", "quadrupole_coupling_size_MHz": 18.5, "highest_NQR_line_MHz": 3.96}, "Zn1": {"Vzz_1e21_V_per_m2": 0.2, "asymmetry": 0.0, "isotope": "67Zn", "quadrupole_coupling_size_MHz": 0.591, "highest_NQR_line_MHz": 0.177}, "Zn2": {"Vzz_1e21_V_per_m2": -0.12, "asymmetry": 0.0, "isotope": "67Zn", "quadrupole_coupling_size_MHz": 0.343, "highest_NQR_line_MHz": 0.103}}}, "structure": {"cell": {"a": 3.236, "c": 13.168}, "sites": [["Hf", "2g", 0, 0, 0.118], ["Hf", "2g", 0, 0, 0.3728], ["Co", "1c", 0.5, 0.5, 0], ["Zn", "1d", 0.5, 0.5, 0.5], ["Zn", "2h", 0.5, 0.5, 0.2454]], "relaxed_in": "r²SCAN", "starting_structure": "a calculated one from the Alexandria database"}, "ground_state": {"method": "r²SCAN", "program": "dft", "energy_above_hull_meV_per_atom": 23, "magnetic_order": "ferromagnetic", "kind_of_order_is_decided_in_this_method": false}, "notes_on_the_results": {"notes": ["By Löwdin's projections, Co's d orbitals hold 7.73 electrons, and dxy + dx²−y² − (dxz + dyz)/2 − dz² is −0.03, with z along the axis of Vzz. These counts move charge from anions to cations, so they compare only between sites with like neighbours, and to about 0.03 electron. A positive imbalance makes Vzz more positive, but uneven p orbitals, which aren't counted, often outweigh it.", "At Hf1, Hf2, Zn1 and Zn2, a coarser mesh of k-points may change the gradient by up to a quarter, or by 0.04 × 10²¹ V/m² where it is small.", "At Hf2 the asymmetry comes out as 0.00, and 177Hf's coupling and highest NQR line as 1.45 and 0.311 MHz. Only Vzz is given as a value, and it shows only that the gradient is near zero, since in a metal so small a one may be mostly the k-mesh's noise.", "The remaining notes are on the crystal's structure and ground state.", "The magnetic order is undecided, since the lowest states are too close to rank with confidence."]}, "run_times": {"this_property": ["r²SCAN single point with electric field gradients, 2 runs (8 atoms, spin-polarised): 58 s (1,350 k-points) and 97 s (2,888 k-points) on 16 vCPUs (AMD EPYC).", "r²SCAN single point (8 atoms, 800 k-points, spin-polarised): 91 s on 4 vCPUs (AMD EPYC).", "Together these used 47 vCPU-minutes."]}}